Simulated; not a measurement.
{"formula": "Li4GaOsO6", "space_group": "C2", "property": "relaxed structure and formation energy", "method": {"name": "r²SCAN", "program": "dft", "known_error": "On oxides and halides in our tests, it missed measured formation enthalpies by 0.07 eV per atom and volumes by 1% on average. Its competing phases and elements may have used any of our builds. Put on one zero, their energies agreed within 0.13 meV per atom in nine of ten, but about one magnetic run in fifty ended in another state."}, "notes": ["A learned potential took the relaxation's first steps, and DFT finished it. No distortion of lower symmetry was looked for, except any that an order of spins or orbitals brings, so the crystal may be unstable against one.", "The values with spin–orbit coupling rest on a further run, with no atom moved and the spins started along c. All the others leave it out.", "The hull is built from a list of measured and predicted phases of these elements, in the same method. Most of those were relaxed by a learned potential and then loosely by DFT, which in a few left the potential's cell as it was.", "In our tests the cohesive energies of 22 transition metals missed by 0.4 eV per atom on average, and a compound carries its elements' errors in proportion.", "A label such as Li1 counts that element's sites, in the structure's order.", "The formation energy is relative to bcc Li, α-Ga, hcp Os and O₂ molecules.", "Our list of phases has no other structure of this formula, so none was compared.", "Its gap is called direct or indirect in the zone of the magnetic cell, which is twice as large as the crystal's primitive cell and folds its bands.", "With spin–orbit coupling a gap in r²SCAN is usually too narrow, so it needn't be nearer the real one than the gap without.", "The magnetic orders were compared without spin–orbit coupling, which is strong on Os, and can change which is lowest.", "r²SCAN can choose the wrong magnetic order, or give one to a crystal that really has none."], "caution": "Some of these results are doubtful; see the notes after them.", "structure": {"cell": {"a": 5.098, "b": 8.804, "c": 5.08, "beta": 109.82}, "sites": [["Li", "2a", 0, 0, 0], ["Li", "2a", 0, 0.3196, 0], ["Li", "2a", 0, 0.6618, 0], ["Li", "2b", 0, 0.16, 0.5], ["Ga", "2b", 0, 0.8272, 0.5], ["Os", "2b", 0, 0.493, 0.5], ["O", "4c", 0.2247, 0.6589, 0.7325], ["O", "4c", 0.2441, 0.4848, 0.2718], ["O", "4c", 0.2487, 0.8374, 0.2701]], "relaxed_in": "r²SCAN", "before_relaxation": {"source": "a calculated one from the Open Quantum Materials Database", "space_group": "C2", "cell": {"a": 5.108, "b": 8.83, "c": 5.1, "beta": 109.77}, "sites": [["Li", "2a", 0, 0, 0], ["Li", "2a", 0, 0.3202, 0], ["Li", "2a", 0, 0.6607, 0], ["Li", "2b", 0, 0.1603, 0.5], ["Ga", "2b", 0, 0.8273, 0.5], ["Os", "2b", 0, 0.493, 0.5], ["O", "4c", 0.2275, 0.6592, 0.735], ["O", "4c", 0.2439, 0.4856, 0.2684], ["O", "4c", 0.2483, 0.8365, 0.2678]]}}, "values": {"formation_energy_eV_per_atom": -1.932, "energy_above_hull_meV_per_atom": 11, "cohesive_energy_eV_per_atom": 4.79, "band_gap_eV": 1.48, "gap_is_direct": false, "least_direct_gap_eV": 1.56, "density_g_per_cm3": 5.94, "volume_Å3_per_atom": 8.94, "magnetic_order": "antiferromagnetic", "kind_of_order_is_decided_in_this_method": true, "net_moment_μB_per_formula_unit": 0.0, "formation_energy_with_spin_orbit_eV_per_atom": -1.934, "band_gap_with_spin_orbit_eV": 1.25, "dimensions_of_bonding": 3, "is_polar": true, "nearest_neighbours_Å": {"Os–O": 1.97, "Ga–O": 1.99, "Li–O": 2.05}, "neighbours": {"Li1, Li2 and Li3": "6 O at 2.05 to 2.20 Å [LiO₆ octahedron, angles 83 to 97°]", "Li4": "6 O (4 at 2.10 and 2 at 2.12 Å) [LiO₆ octahedron, angles 84 to 95°]", "Ga": "6 O (2 at 1.99 and 4 at 2.00 Å) [GaO₆ octahedron, angles 84 to 93°]", "Os": "6 O (4 at 1.97 and 2 at 1.98 Å) [OsO₆ octahedron, angles 85 to 92°]", "O1, O2 and O3": "1 Os at 1.97 to 1.98 Å, 1 Ga at 1.99 to 2.00 Å and 4 Li at 2.05 to 2.20 Å"}, "shortest_distances_of_other_pairs_Å": {"Li–Li": 2.81, "Li–Os": 2.93, "Li–Ga": 2.93, "Ga–Os": 2.94}, "lowest_mixture_of_other_formulas": [{"formula": "Li3OsO4", "space_group": "P-1", "share_of_atoms": 0.667, "formation_energy_eV_per_atom": -1.806, "structure_is_from": "our own calculations"}, {"formula": "LiGaO2", "space_group": "Pna2_1", "share_of_atoms": 0.333, "formation_energy_eV_per_atom": -2.217, "structure_is_from": "the Materials Project"}], "energy_above_that_mixture_meV_per_atom": 11}, "notes_on_the_results": {"notes": ["Through their 6 O, Li1 to Li3 each share edges with 8 Li, 2 Ga and 2 Os, and corners with 2 Li (Li–O–Li 173°), 2 Ga and 2 Os. Through its 6 O, Li4 shares edges with 6 Li, 3 Ga and 3 Os, and corners with 6 Li (Li–O–Li 173°). Through its 6 O, Ga shares edges with 9 Li and 3 Os, and corners with 6 Li. Through its 6 O, Os shares edges with 9 Li and 3 Ga, and corners with 6 Li.", "A non-collinear magnetic order, of which none was calculated, is likely to be lower.", "Without a U, the gap in r²SCAN of a compound with moments on an open d shell can be several times too narrow."]}, "run_times": {"relaxation_and_ground_state": ["The learned potential PET-MAD, first guess at the structure, which DFT may not use (12 atoms): 10 s on 4 vCPUs (AMD EPYC).", "r²SCAN single point, 7 runs: from 4 s (12 atoms, 63 k-points, light settings) to 13 s (12 atoms, 100 k-points, spin-polarised) on 4 vCPUs, summing to 58 s.", "r²SCAN single point, 4 runs (spin-polarised): from 6 s (24 atoms, 32 k-points, light settings) to 36 s (24 atoms, 192 k-points) on 16 vCPUs, summing to 58 s.", "r²SCAN relaxation, 2 runs (spin-polarised): 6 s (12 atoms, 100 k-points, 6 steps) and 10 s (24 atoms, 48 k-points, 5 steps) on 16 vCPUs (AMD EPYC).", "r²SCAN single point with band energies, 3 runs (24 atoms, spin-polarised): from 5 s (32 k-points, bands at 11 k-points) to 25 s (192 k-points, bands at 132 k-points) on 16 vCPUs (AMD EPYC), summing to 46 s.", "r²SCAN+SOC single point with band energies, 2 runs (24 atoms, 32 k-points): 11 s (bands at 11 k-points) and 17 s (with a search for the band edges over many further k-points) on 16 vCPUs (AMD EPYC).", "Together these used 44 vCPU-minutes."]}}